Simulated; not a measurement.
{"formula": "AlVO4", "space_group": "P2/c", "property": "electric field gradients and quadrupole couplings", "method": {"name": "r²SCAN", "program": "dft", "known_error": "In our tests on 74 crystals, 83 quadrupole couplings of various elements lay typically 10% from the measured ones, and within 25% four times in five, though small ones can be far off."}, "notes": ["The gradients are for atoms at rest. Vzz is the tensor's principal value of largest size. A coupling is the size of eQVzz/h, for the isotope's tabulated quadrupole moment Q (Stone, IAEA, INDC(NDS)-0833, 2021). A site's number counts its element's sites in the structure's order.", "The remaining notes are on the crystal's structure and ground state.", "The gap in r²SCAN is typically 20 to 30% too narrow, by our tests."], "caution": "Some of these results are doubtful; see the notes after them.", "structure": {"cell": {"a": 4.346, "b": 5.354, "c": 4.693, "beta": 90.03}, "sites": [["Al", "2e", 0, 0.1626, 0.25], ["V", "2f", 0.5, 0.6771, 0.25], ["O", "4g", 0.2325, 0.1203, 0.5881], ["O", "4g", 0.2721, 0.3807, 0.0736]], "relaxed_in": "r²SCAN", "starting_structure": "a guess, made by putting other elements into a known structure and scaling its cell"}, "values": {"sites": {"Al": {"Vzz_1e21_V_per_m2": 0.58, "asymmetry": 0.63, "Vzz_axis": "along b", "isotope": "27Al", "quadrupole_coupling_size_MHz": 2.06, "highest_NQR_line_MHz": 0.578}, "V": {"Vzz_1e21_V_per_m2": 4.85, "asymmetry": 0.67, "isotope": "51V", "quadrupole_coupling_size_MHz": 6.09, "highest_NQR_line_MHz": 1.24}, "O1": {"Vzz_1e21_V_per_m2": -3.05, "asymmetry": 0.92, "isotope": "17O", "quadrupole_coupling_size_MHz": 1.89, "highest_NQR_line_MHz": 0.506}, "O2": {"Vzz_1e21_V_per_m2": -4.37, "asymmetry": 0.62, "isotope": "17O", "quadrupole_coupling_size_MHz": 2.7, "highest_NQR_line_MHz": 0.762}}}, "ground_state": {"method": "r²SCAN", "program": "dft", "energy_above_hull_meV_per_atom": 63, "magnetic_order": "none"}, "notes_on_the_results": {"notes": ["By Löwdin's projections, Al's p orbital along the axis of Vzz holds 0.42 electrons, and the two across it 0.42 each on average. These counts move charge from anions to cations, so they compare only between sites with like neighbours, and to about 0.03 electron. In our tests an imbalance of under 0.2 electron followed the gradient poorly.", "Where the asymmetry is near 1, Vzz's sign and axis say little.", "The remaining notes are on the crystal's structure and ground state.", "The crystal lies 63 meV per atom above another structure of this formula, one from the Materials Project in space group P-1."]}, "run_times": {"this_property": ["r²SCAN single point with electric field gradients (12 atoms, 360 k-points): 14 s on 4 vCPUs (AMD EPYC).", "r²SCAN single point (12 atoms, 360 k-points): 18 s on 4 vCPUs (AMD EPYC).", "Together these used 2.1 vCPU-minutes."]}}